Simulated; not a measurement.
{"formula": "LaV2Al20", "space_group": "Fd-3m", "property": "sound speeds, the Debye temperature, and rough estimates of the thermal conductivity", "method": {"name": "Christoffel's equation for sound, starting from the crystal as relaxed in vdW-DF-cx", "program": "VASP 6.6.1", "run_in": "vdW-DF-cx", "by_quantity": ["Debye temperature, longitudinal speed of sound, transverse speed of sound: vdW-DF-cx, from the elastic constants"], "in_general": "The elastic constants, from strained cells in the ground state's own method, give the speeds and the Debye temperature. Cahill's model gives the conductivity of a glass, and Slack's formula a rough one for the crystal, with no scattering calculated and the anharmonicity guessed from Poisson's ratio. In our test on 51 measured crystals, with r²SCAN's elastic constants, Slack's was typically off by a factor of 2.6, either way. The ground state's own program gives the stresses. Our own scripts fit the elastic constants to them, and apply the published formulas."}, "values": {"longitudinal_sound_speed_of_a_polycrystal_in_km/s": 7.19, "shear_sound_speed_of_a_polycrystal_in_km/s": 4.28, "Debye_mean_of_the_sound_speeds_in_km/s": 4.74, "highest_sound_speed_in_any_direction_in_km/s": 7.29, "lowest_sound_speed_in_any_direction_in_km/s": 4.1, "acoustic_impedance_of_a_polycrystal_in_MRayl": 24.3, "Debye_temperature_from_the_elastic_constants_in_K": 552, "least_lattice_thermal_conductivity_at_300_K_by_Cahill's_model_in_W/(m_K)": 1.11, "lattice_thermal_conductivity_at_300_K_by_Slack's_formula_in_W/(m_K)": null}, "structure": {"origin_choice": 2, "cell": {"a": 14.537}, "sites": [["La", "8a", 0.125, 0.125, 0.125], ["V", "16d", 0.5, 0.5, 0.5], ["Al", "16c", 0, 0, 0], ["Al", "48f", 0.4871, 0.125, 0.125], ["Al", "96g", 0.0586, 0.0586, 0.3262]], "relaxed_in": "vdW-DF-cx", "starting_structure": "a measured one from the Crystallography Open Database"}, "notes_on_the_results": {"notes": ["Sound, from the elastic constants by VASP's vdW-DF-cx: in a polycrystal 7.19 km/s lengthwise and 4.28 in shear, from a bulk modulus of 91.7 GPa, a shear modulus of 61.9 GPa and a density of 3.37 g/cm³. Its acoustic impedance is 24.3 MRayl.", "The three waves' speeds in km/s are 7.04, 4.41 and 4.41 along a. Over all directions they range from 4.10 to 7.29.", "Debye temperature: 552 K, from a mean speed of 4.74 km/s, which is over the single crystal's directions and weights the slowest waves most.", "Cahill's model gives 1.11 W/(m K) at 300 K for the conductivity that its lattice would have as a glass, which is roughly the least that it could have.", "In vdW-DF-cx it is a metal, whose electrons carry and scatter heat, so Slack's estimate is left out."]}, "run_times": {"this_calculation": ["The learned potential PET-OMat, finite-difference Hessian to precondition DFT's relaxation, 2 runs (46 atoms): 10 to 12 s each on 4 vCPUs (Intel Xeon).", "VASP, vdW-DF-cx relaxation in a fixed cell for the elastic constants, 2 runs (46 atoms, 6×6×6 k-mesh, 3 steps): 27 to 38 min each on 32 vCPUs (AMD EPYC).", "Together these used 34 vCPU-hours."]}}